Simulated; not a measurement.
{"formula": "CoMn2O6", "space_group": "Cmce", "property": "relaxed structure and formation energy", "method": {"name": "r²SCAN+U+rVV10 (U = 2.3 eV on Co and 1.7 eV on Mn)", "program": "dft", "known_error": "On oxides and halides with a U in our tests, it missed measured formation enthalpies by 0.03 eV per atom and volumes by 2% on average. Its competing phases and elements may have used any of our builds. Put on one zero, their energies agreed within 0.13 meV per atom in nine of ten, but about one magnetic run in fifty ended in another state."}, "notes": ["A learned potential took the relaxation's first steps, and DFT finished it. No distortion of lower symmetry was looked for, except any that an order of spins or orbitals brings, so the crystal may be unstable against one.", "The hull is built from a list of measured and predicted phases of these elements, in the same method. Most of those were relaxed by a learned potential and then loosely by DFT, which in a few left the potential's cell as it was.", "The energies of the metals with a U, and of O₂, F₂ and Cl₂, each have a shift that is fitted to measured formation enthalpies.", "A label such as O1 counts that element's sites, in the structure's order.", "The formation energy is relative to Co's fitted energy, Mn's fitted energy and O₂'s fitted energy.", "The relaxed crystal is itself among the listed phases, one from the Materials Project.", "In our tests on oxides, the gap in r²SCAN with a U missed measured ones by 0.5 eV on average, and was about as often too wide as too narrow.", "r²SCAN+U+rVV10 can choose the wrong magnetic order, or give one to a crystal that really has none."], "caution": "Some of these results are doubtful; see the notes after them.", "structure": {"cell": {"a": 8.548, "b": 4.914, "c": 8.943}, "sites": [["Co", "4a", 0, 0, 0], ["Mn", "8d", 0.3334, 0, 0], ["O", "8f", 0, 0.1693, 0.3946], ["O", "16g", 0.1655, 0.1649, 0.1057]], "relaxed_in": "r²SCAN+U+rVV10 (U = 2.3 eV on Co and 1.7 eV on Mn)", "before_relaxation": {"source": "a calculated one from the Alexandria database", "space_group": "Cmce", "cell": {"a": 8.704, "b": 5.02, "c": 10.049}, "sites": [["Co", "4a", 0, 0, 0], ["Mn", "8d", 0.3333, 0, 0], ["O", "8f", 0, 0.1717, 0.4052], ["O", "16g", 0.1642, 0.164, 0.0949]]}}, "values": {"formation_energy_eV_per_atom": -1.442, "energy_above_hull_meV_per_atom": 126, "band_gap_eV": 1.56, "gap_is_direct": false, "least_direct_gap_eV": 1.75, "density_g_per_cm3": 4.68, "volume_Å3_per_atom": 10.43, "magnetic_order": "ferromagnetic", "kind_of_order_is_decided_in_this_method": true, "net_moment_μB_per_formula_unit": 7.0, "dimensions_of_bonding": 2, "is_polar": false, "nearest_neighbours_Å": {"Co–O": 1.88, "Mn–O": 1.9}, "neighbours": {"Co": "6 O at 1.88 Å [CoO₆ octahedron, angles 83 to 97°]", "Mn": "6 O at 1.90 Å [MnO₆ octahedron, angles 82 to 98°]", "O1": "1 Co at 1.88 Å and 2 Mn at 1.90 Å", "O2": "1 Co at 1.88 Å and 2 Mn at 1.90 Å"}, "shortest_distances_of_other_pairs_Å": {"Co–Mn": 2.84, "Mn–Mn": 2.84}, "lowest_mixture_of_other_formulas": [{"formula": "MnO2", "space_group": "P4_2/mnm", "share_of_atoms": 0.667, "formation_energy_eV_per_atom": -1.849, "structure_is_from": "the Materials Project"}, {"formula": "Co3O4", "space_group": "Fd-3m", "share_of_atoms": 0.259, "formation_energy_eV_per_atom": -1.294, "structure_is_from": "the Materials Project"}, {"formula": "O2", "share_of_atoms": 0.074}], "energy_above_that_mixture_meV_per_atom": 126}, "notes_on_the_results": {"notes": ["In a separate calculation of its elastic constants at 0 K, a strain lowered the structure's energy, so it came out mechanically unstable. These values are for it undistorted.", "Through its 6 O, Co shares edges with 6 Mn. Through its 6 O, Mn shares edges with 3 Co and 3 Mn.", "The strongest bonds, judged by their lengths, form layers, and the shortest contact between those is O–O at 2.95 Å.", "Another structure of this formula, one from the Materials Project in space group C2/m, lies 5 meV per atom below the crystal. That structure has a formation energy of −1.447 eV per atom and 10.3 Å³ per atom, and is listed with 9 atoms in its primitive cell. On its own mesh of k-points, that structure's gap is 1.6 eV in r²SCAN+U+rVV10 (a full calculation may find another magnetic order, and a gap that differs by about 1 eV).", "Occupations of the d shells' natural orbitals, out of 1 for each spin, with U = 2.3 eV on Co and 1.7 eV on Mn: Co, majority 1.00, 0.99 × 2, 0.59, 0.58 and minority 0.99 × 2, 0.40, 0.39, 0.13; Mn, majority 0.99 × 3, 0.51 × 2 and minority 0.33 × 2, 0.11 × 2, 0.10.", "The electrons with a U may settle in several states, and this is the lowest that a search found in this cell.", "The band gap is indirect, from a point near k = (0, 0.41, 0) to a point near k = (1, 0.27, 0). Both edges of the gap belong to the majority spin. The least direct gap within one spin lies at a point near k = (0.03, 0.5, 0.03). Here k is in the reciprocal axes of the conventional cell."]}, "run_times": {"relaxation_and_ground_state": ["The learned potential PET-OMat, first guess at the structure, which DFT may not use (18 atoms): 7 s on 4 vCPUs (AMD EPYC).", "r²SCAN+U+rVV10 single point, 37 runs: from 10 s (18 atoms, 32 k-points, light settings) to 32 s (18 atoms, 48 k-points, spin-polarised) on 4 vCPUs (AMD EPYC), summing to 12 min.", "r²SCAN+U+rVV10 single point, 12 runs (spin-polarised, light settings): from 7 s (18 atoms, 108 k-points) to 17 s (36 atoms, 54 k-points) on 16 vCPUs (AMD EPYC), summing to 2.3 min.", "r²SCAN+U+rVV10 search for the lowest filling of the orbitals, 3 runs (18 atoms, 18 k-points, spin-polarised, light settings): 22 s to 2.8 min each on 4 vCPUs (AMD EPYC), summing to 5.0 min.", "r²SCAN+U+rVV10 relaxation, 16 runs (spin-polarised): from 9 s (18 atoms, 48 k-points, 2 steps) to 46 s (18 atoms, 256 k-points, 6 steps) on 16 vCPUs (AMD EPYC), summing to 6.7 min.", "r²SCAN+U+rVV10 single point with band energies, 3 runs (18 atoms, 256 k-points, spin-polarised): from 16 s (bands at 27 k-points) to 19 s (bands at 77 k-points) on 16 vCPUs (AMD EPYC), summing to 52 s.", "Together these used 3.8 vCPU-hours."]}}